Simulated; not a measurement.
{"formula": "V6PtAu", "space_group": "Pm-3", "property": "plasma frequency and Fermi velocity", "method": {"name": "r²SCAN", "program": "The DFT code and BoltzTraP2 26.3.1", "known_error": "In our tests on 28 metals, its plasma frequencies missed the measured ones by 13% in the median and were mostly too high, most of all in the magnets Fe and FeSn, at 1.7 and 2.6 times the measured."}, "notes": ["BoltzTraP2 interpolated the bands from 342 irreducible k-points. The sums over the Fermi surface are at 300 K, without spin–orbit coupling, averaged over magnetic domains. The plasma frequency is Drude's, unscreened. All electrons are taken to have one mean free path λ, which isn't calculated. Correlations that make electrons heavier are left out.", "These are the figures of the magnetic order that is given, and can change much with that order.", "The remaining notes are on the crystal's structure and ground state.", "r²SCAN can give a metal moments that are too large, or that the real one lacks, and can choose the wrong order."], "structure": {"cell": {"a": 4.837}, "sites": [["V", "6f", 0.246, 0, 0.5], ["Pt", "1a", 0, 0, 0], ["Au", "1b", 0.5, 0.5, 0.5]], "relaxed_in": "r²SCAN", "starting_structure": "a calculated one from the Open Quantum Materials Database"}, "values": {"plasma_frequency_eV": 2.5, "rms_fermi_velocity_1e5_m_per_s": 1.99, "resistivity_times_mean_free_path_1e-16_ohm_m2": 17.3}, "ground_state": {"method": "r²SCAN", "program": "dft", "energy_above_hull_meV_per_atom": 22, "magnetic_order": "antiferromagnetic"}, "notes_on_the_results": {"notes": ["On their own k-mesh, these sums have 0.85 states per eV and atom at the Fermi level."]}, "run_times": {"this_property": ["r²SCAN single point with band energies, 3 runs (8 atoms, 864 k-points, spin-polarised): from 27 s (bands at 120 k-points) to 44 s (bands at 320 k-points) on 16 vCPUs (AMD EPYC), summing to 1.9 min.", "BoltzTraP2, band interpolation and Boltzmann transport, 2 runs (8 atoms, 12 bands): 8 s (120 irreducible k-points) and 11 s (342 irreducible k-points) on 4 vCPUs (AMD EPYC).", "Together these used 32 vCPU-minutes."]}}